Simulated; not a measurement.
{"formula": "CsMnInCl4", "space_group": "P2_1/m", "property": "electric field gradients and quadrupole couplings", "method": {"name": "r²SCAN+U+rVV10 (U = 1.7 eV on Mn)", "program": "dft", "known_error": "In our tests on 74 crystals, none a known magnet or with a U, 83 quadrupole couplings lay typically 10% from the measured ones, but small ones can be far off, and in four salts with nearly degenerate d orbitals Fe's Mössbauer splittings were mostly 1.6 to 3 times too large."}, "notes": ["The gradients are for atoms at rest. Vzz is the tensor's principal value of largest size. A coupling is the size of eQVzz/h, for the isotope's tabulated quadrupole moment Q (Stone, IAEA, INDC(NDS)-0833, 2021). A site's number counts its element's sites in the structure's order.", "Spin–orbit coupling is left out, which can move the gradients at and beside In. In our tests it moved some heavy elements' by next to nothing, and Bi's in Bi₂Se₃ by over half.", "The gradients are those of the magnetic state, whose order, uneven filling of the orbitals or slight distortion can give a site a gradient or an asymmetry that the structure's symmetry forbids. Where it makes a site's atoms differ, the largest is given. An NQR line leaves out the hyperfine field of that order, which would split it.", "The remaining notes are on the crystal's structure and ground state.", "In our tests on five chlorides and bromides, the gap in r²SCAN with a U was up to 1.5 eV too narrow.", "r²SCAN+U+rVV10 can choose the wrong magnetic order, or give one to a crystal that really has none."], "structure": {"cell": {"a": 6.304, "b": 7.202, "c": 9.584, "beta": 101.15}, "sites": [["Cs", "2e", 0.2404, 0.25, 0.0909], ["Mn", "2e", 0.3995, 0.25, 0.7034], ["In", "2e", 0.847, 0.25, 0.4793], ["Cl", "2e", 0.3755, 0.25, 0.4524], ["Cl", "2e", 0.7447, 0.25, 0.8452], ["Cl", "4f", 0.2269, 0.5168, 0.773]], "relaxed_in": "r²SCAN+U+rVV10 (U = 1.7 eV on Mn)", "starting_structure": "a calculated one from the Alexandria database"}, "values": {"sites": {"Cs": {"Vzz_1e21_V_per_m2": 3.22, "asymmetry": 0.59, "isotope": "133Cs", "quadrupole_coupling_size_MHz": 0.267, "highest_NQR_line_MHz": 0.055}, "Mn": {"Vzz_1e21_V_per_m2": -1.36, "asymmetry": 0.64, "isotope": "55Mn", "quadrupole_coupling_size_MHz": 10.9, "highest_NQR_line_MHz": 3.05}, "In": {"Vzz_1e21_V_per_m2": -5.31, "asymmetry": 0.56, "isotope": "115In", "quadrupole_coupling_size_MHz": 99.1, "highest_NQR_line_MHz": 16.1}, "Cl1": {"Vzz_1e21_V_per_m2": -5.17, "asymmetry": 0.77, "Vzz_axis": "along b", "isotope": "35Cl", "quadrupole_coupling_size_MHz": 10.2, "highest_NQR_line_MHz": 5.59}, "Cl2": {"Vzz_1e21_V_per_m2": 6.84, "asymmetry": 0.1, "Vzz_axis": "towards a neighbouring Mn", "isotope": "35Cl", "quadrupole_coupling_size_MHz": 13.5, "highest_NQR_line_MHz": 6.77}, "Cl3": {"Vzz_1e21_V_per_m2": -5.61, "asymmetry": 0.71, "Vzz_axis": "at 87° to its shortest bond (to Mn)", "isotope": "35Cl", "quadrupole_coupling_size_MHz": 11.1, "highest_NQR_line_MHz": 6.0}}}, "ground_state": {"method": "r²SCAN+U+rVV10", "program": "dft", "energy_above_hull_meV_per_atom": 65, "magnetic_order": "antiferromagnetic"}, "notes_on_the_results": {"notes": ["By Löwdin's projections, Cl1's p orbital along the axis of Vzz holds 1.91 electrons, and the two across it 1.80 each on average; Cl2's p orbital along the axis of Vzz holds 1.79 electrons, and the two across it 1.89 each on average; Cl3's p orbital along the axis of Vzz holds 1.90 electrons, and the two across it 1.81 each on average. These counts move charge from anions to cations, so they compare only between sites with like neighbours, and to about 0.03 electron. In our tests an imbalance of under 0.2 electron followed the gradient poorly."]}, "run_times": {"this_property": ["r²SCAN+U+rVV10 single point with electric field gradients (14 atoms, 90 k-points, spin-polarised): 38 s on 16 vCPUs (AMD EPYC).", "r²SCAN+U+rVV10 single point (14 atoms, 90 k-points, spin-polarised): 91 s on 16 vCPUs (Intel Xeon).", "Together these used 34 vCPU-minutes."]}}